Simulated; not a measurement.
{"formula": "Y5RhPd4", "space_group": "P4/mmm", "property": "electric field gradients and quadrupole couplings", "method": {"name": "r²SCAN", "program": "our DFT code", "known_error": "In our tests on 74 crystals, 83 quadrupole couplings of various elements lay typically 10% from the measured ones, and within 25% four times in five, though small ones can be far off."}, "notes": ["The gradients are for atoms at rest. Vzz is the tensor's principal value of largest size. A coupling is the size of eQVzz/h, for the isotope's tabulated quadrupole moment Q (Stone, IAEA, INDC(NDS)-0833, 2021). A site's number counts its element's sites in the structure's order."], "caution": "Some of these results are doubtful; see the notes after them.", "structure": {"cell": {"a": 3.48, "c": 17.435}, "sites": [["Y", "1a", 0, 0, 0], ["Y", "2g", 0, 0, 0.2022], ["Y", "2g", 0, 0, 0.4043], ["Rh", "1d", 0.5, 0.5, 0.5], ["Pd", "2h", 0.5, 0.5, 0.1011], ["Pd", "2h", 0.5, 0.5, 0.3022]], "relaxed_in": "r²SCAN", "starting_structure": "a calculated one from the Alexandria database"}, "values": {"sites": {"Y1": {"Vzz_1e21_V_per_m2": -0.81, "asymmetry": 0.0}, "Y2": {"Vzz_1e21_V_per_m2": -0.23, "asymmetry": 0.0}, "Y3": {"Vzz_1e21_V_per_m2": 0.73, "asymmetry": 0.0}, "Rh": {"Vzz_1e21_V_per_m2": null}, "Pd1": {"Vzz_1e21_V_per_m2": 0.62, "asymmetry": 0.0, "Vzz_axis": "along c", "isotope": "105Pd", "quadrupole_coupling_size_MHz": 9.86, "highest_NQR_line_MHz": 2.96}, "Pd2": {"Vzz_1e21_V_per_m2": -0.99, "asymmetry": 0.0, "Vzz_axis": "along c", "isotope": "105Pd", "quadrupole_coupling_size_MHz": 15.8, "highest_NQR_line_MHz": 4.74}}}, "ground_state": {"method": "r²SCAN", "program": "our DFT code", "energy_above_hull_meV_per_atom": 25, "magnetic_order": "none"}, "notes_on_the_results": {"notes": ["In 10²¹ V/m², Vzz comes out as +0.3 (asymmetry 0.00) at Rh. That isn't given as a value, since it changes much with the k-points.", "At Pd1, a coarser mesh of k-points changes the gradient by 11%.", "At Pd2, a coarser mesh of k-points changes the gradient by 7%.", "By Löwdin's projections, Pd1's d orbitals hold 9.33 electrons, and dxy + dx²−y² − (dxz + dyz)/2 − dz² is 0.00, with z along the axis of Vzz; Pd2's d orbitals hold 9.33 electrons, and dxy + dx²−y² − (dxz + dyz)/2 − dz² is +0.01, with z along the axis of Vzz. These counts move charge from anions to cations, so they compare only between sites with like neighbours, and to about 0.03 electron. A positive imbalance makes Vzz more positive, but uneven p orbitals, which aren't counted, often outweigh it.", "The gradient at Pd1 and Pd2 is what is left of large parts that cancel. In our repeats of gradients over 0.3 × 10²¹ V/m² that passed our other checks, our DFT code's and VASP's sizes differed by over a quarter at 3 of 36 sites of Pd and 12 of 55 of Pt.", "At Y1, Y2 and Y3, a coarser mesh of k-points may change the gradient by up to a quarter, or by 0.04 × 10²¹ V/m² where it is small."]}, "run_times": {"this_property": ["Our DFT code, r²SCAN single point with electric field gradients, 2 runs (10 atoms): 10 s (900 k-points) and 20 s (1,944 k-points) on 16 vCPUs (AMD EPYC).", "Our DFT code, r²SCAN single point (10 atoms, 392 k-points): 36 s on 4 vCPUs (AMD EPYC).", "Together these used 10 vCPU-minutes."]}}